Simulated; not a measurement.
{"formula": "IrGeAs", "space_group": "P2_1/c", "property": "band gap", "method": {"name": "HSE06, without phonons or spin–orbit coupling, but for the values that name the coupling", "program": "dft", "known_error": "In our tests on nine compounds of Pd, Pt or Ir without moments, none an oxide, fluoride or chloride, HSE06 missed the measured gap by 0.3 eV on average, either way."}, "notes": ["In our tests on eight semiconductors of Ru or Ir, HSE06's gaps were 0.3 eV wider than measured on average, and r²SCAN's were the nearer in six.", "HSE06's band edges were sought on its k-mesh, at points where the ground state's bands lie at or near their edges, and where its own levels pointed to a narrower gap. So a place that symmetry doesn't fix is usually taken from those bands, and is only rough.", "The change that spin–orbit coupling makes to the gap is from HSE06 made self-consistent with it.", "Coordinates of k are in the reciprocal axes of the conventional cell."], "caution": "The crystal's structure or ground state is in some doubt; see the notes after the results.", "values": {"band_gap_eV": 0.26, "gap_type": "indirect", "valence_top_at": "zone-boundary point k = (0, 0.5, 0)", "conduction_bottom_at": "near k = (0.61, 0, −0.3)", "least_direct_gap_eV": 0.65, "least_direct_gap_at": "near k = (0.37, 0, 0.24)", "band_gap_with_spin_orbit_eV": 0.32, "least_direct_gap_with_spin_orbit_eV": 0.72}, "structure": {"cell": {"a": 5.891, "b": 6.265, "c": 6.275, "beta": 117.96}, "sites": [["Ir", "4e", 0.2455, 0.0024, 0.4988], ["Ge", "4e", 0.3347, 0.6404, 0.6702], ["As", "4e", 0.168, 0.1262, 0.837]], "relaxed_in": "r²SCAN", "starting_structure": "a calculated one from the Alexandria database"}, "ground_state": {"method": "r²SCAN", "program": "dft", "energy_above_hull_meV_per_atom": 6, "band_gap_eV": 0.0, "band_gap_with_spin_orbit_eV": 0.0, "magnetic_order": "none"}, "notes_on_the_results": {"notes": ["The remaining notes are on the crystal's structure and ground state.", "The ground state's bands, in r²SCAN, touch or overlap only slightly, and that functional can close a real gap."]}, "run_times": {"this_property": ["HSE06 single point with band energies, 9 runs (12 atoms): from 28 s (40 k-points, bands at 7 k-points) to 51 s (90 k-points, bands at 10 k-points) on 16 vCPUs (AMD EPYC), summing to 5.7 min.", "HSE06+SOC single point with band energies, 3 runs (12 atoms, 48 k-points): from 2.7 min (bands at 4 k-points) to 4.0 min (bands at 10 k-points) on 32 vCPUs (AMD EPYC), summing to 9.6 min.", "Together these used 6.6 vCPU-hours."]}}